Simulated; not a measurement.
{"formula": "C16H11MnN4O3", "space_group": "P-1", "property": "orbital make-up of the electronic states", "method": {"name": "r²SCAN+rVV10, with Löwdin's projections of the states", "program": "our DFT code", "known_error": "In our tests on 61 crystals, our DFT code and VASP agreed within 0.05 eV on a centre and 1 point on a share nine times in ten, but another choice of orbitals often changes a share by 10 to 60% of itself, and typically moves a centre by 0.1 eV, or by 0.3 for an early metal's d and 0.7 for a metal's p."}, "notes": ["Our DFT code projects the states on free atoms' orbitals, made orthogonal by Löwdin's method, and our own script averages over energy, so counts and shares are approximate.", "A shell's centre is the mean energy of the middle 80% of its filled states, over all its element's atoms, and its marks are the means around their 10% and 90% points. Its count includes its share of the bonds, so a formally empty shell has one too.", "Energies are from the valence-band top, and states are counted down to −12 eV. A shell may have gaps between its marks, so its centre is a mean and needn't be a level. Weight in a distant band can pull a mark far out, and the centre too.", "The shares of the highest filled and the lowest empty state are means over any states that are degenerate with them. Those within 0.3 eV can differ, since a flatter band nearby can outweigh that state.", "The rest of the states lies in shells that aren't named, such as most elements' outer s, or in no orbital, as between the atoms. Most metals' empty p shells aren't projected on, so their neighbours' counts and shares take in part of that weight.", "The remaining notes are on the crystal's structure and ground state.", "In a crystal of molecules, the gap in r²SCAN+rVV10 was typically 35 to 45% narrower than by G₀W₀ in our tests."], "caution": "Some of these results are doubtful; see the notes after them.", "values": {"filled_shells": {"Mn 3d": {"electrons_per_atom": 5.9, "centre_eV": -2.28, "lower_mark_eV": -6.5, "upper_mark_eV": -1.0}, "C 2p": {"electrons_per_atom": 2.6, "centre_eV": -5.54, "lower_mark_eV": -9.5, "upper_mark_eV": -1.7}, "O 2p": {"electrons_per_atom": 4.4, "centre_eV": -6.69, "lower_mark_eV": -9.4, "upper_mark_eV": -3.6}, "N 2p": {"electrons_per_atom": 3.2, "centre_eV": -5.24, "lower_mark_eV": -9.7, "upper_mark_eV": -1.5}, "H 1s": {"electrons_per_atom": 0.6, "centre_eV": -6.95, "lower_mark_eV": -10.1, "upper_mark_eV": -4.0}}, "shares_within_0.3_eV_of_the_valence_band_top_percent": {"C 2p": 61, "N 2p": 36, "the rest": 2}, "shares_within_0.3_eV_of_the_conduction_band_bottom_percent": {"C 2p": 33, "N 2p": 33, "Mn 3d": 21, "O 2p": 3, "H 1s": 1, "the rest": 10}, "shares_of_the_highest_filled_state_percent": {"C 2p": 64, "N 2p": 32, "the rest": 3}, "shares_of_the_lowest_empty_state_percent": {"C 2p": 37, "N 2p": 31, "Mn 3d": 19, "O 2p": 2, "H 1s": 1, "the rest": 9}}, "structure": {"cell": {"a": 5.76, "b": 9.537, "c": 13.571, "alpha": 105.28, "beta": 95.23, "gamma": 102.67}, "sites": [["Mn", "2i", 0.2291, 0.2938, 0.0959], ["C", "2i", 0.0008, 0.3186, 0.2135], ["C", "2i", 0.0421, 0.3227, -0.0044], ["C", "2i", 0.0685, 0.8311, 0.8542], ["C", "2i", 0.1282, 0.1032, 0.152], ["C", "2i", 0.2411, 0.3415, 0.2615], ["C", "2i", 0.2846, 0.9339, 0.3466], ["C", "2i", 0.2823, 0.5732, 0.4032], ["C", "2i", 0.2879, 0.8345, 0.5875], ["C", "2i", 0.2954, 0.0655, 0.4254], ["C", "2i", 0.2994, 0.9646, 0.6658], ["C", "2i", 0.3236, 0.2109, 0.2235], ["C", "2i", 0.3861, 0.1972, 0.0064], ["C", "2i", 0.439, 0.4686, 0.1146], ["C", "2i", 0.4825, 0.6834, 0.4597], ["C", "2i", 0.4909, 0.9206, 0.3011], ["C", "2i", 0.4931, 0.8196, 0.5418], ["O", "2i", 0.0795, 0.6602, 0.0703], ["O", "2i", 0.4229, 0.4174, 0.87], ["O", "2i", 0.4877, 0.1302, 0.9495], ["N", "2i", 0.0739, 0.8223, 0.3116], ["N", "2i", 0.3189, 0.3563, 0.5752], ["N", "2i", 0.3721, 0.473, 0.3374], ["N", "2i", 0.3843, 0.483, 0.6488], ["H", "2i", 0.044, 0.1924, 0.639], ["H", "2i", 0.0832, 0.7262, 0.2608], ["H", "2i", 0.1105, 0.6028, 0.7715], ["H", "2i", 0.0917, 0.5586, 0.4045], ["H", "2i", 0.1319, -0.0095, 0.1104], ["H", "2i", 0.1221, 0.7461, 0.5621], ["H", "2i", 0.138, 0.0775, 0.4616], ["H", "2i", 0.1423, 0.9781, 0.7017], ["H", "2i", 0.2418, 0.8847, 0.9016], ["H", "2i", 0.4967, 0.1951, 0.2484], ["H", "2i", 0.4858, 0.8196, 0.2401]], "relaxed_in": "r²SCAN+rVV10", "starting_structure": "a measured one from the Crystallography Open Database"}, "ground_state": {"method": "r²SCAN+rVV10", "program": "our DFT code", "energy_above_hull_meV_per_atom": 294, "magnetic_order": "none"}, "notes_on_the_results": {"notes": ["What a shell has below the lowest energy that is counted, as in the 2s bands of N, O and F, is left out, so its count can be short. That limit may run through a band here, so the marks and centres of H 1s may depend on it.", "The remaining notes are on the crystal's structure and ground state.", "Its volume ends 5% smaller than in the measured structure from which it began. The calculation leaves out thermal and zero-point expansion."]}, "run_times": {"this_property": ["Our DFT code, r²SCAN+rVV10 single point with density of states (70 atoms, 45 k-points, 350-point k-mesh for the density of states): 8.7 min on 16 vCPUs (Intel Xeon)."]}}